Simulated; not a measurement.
{"formula": "MgCd4Te5", "space_group": "R3m", "property": "dielectric response", "method": {"name": "r²SCAN perturbation theory for the field, and r²SCAN+rVV10 finite displacements for the vibrations, at 0 K", "program": "dft", "known_error": "In our tests against measurements, in r²SCAN, electronic permittivities of main-group and closed-shell compounds were typically 4% too high (65 crystals), and static ones under 20 were 4% off (85, mostly measured at room temperature)."}, "notes": ["In our tests on crystals that have gaps under 1.5 eV and no Pb or Bi, the electronic permittivity was up to 40% off.", "The indices and the reflectance, at normal incidence, hold well below the gap and above the vibrations, and the polarisability is by Clausius and Mossotti's relation. A single permittivity is a mean over directions, and the single index and the reflectance follow from the mean electronic permittivity. The principal indices are listed lowest first, and the birefringence is their spread.", "Tensors have x along a and y in the plane of a and b, and a Born tensor is that of the atom at its site's listed position, with a row for each direction of the field. An element's sites are numbered in the structure's order.", "The listed frequencies are harmonic, at Γ and transverse, with each degenerate set given once. Stability away from Γ wasn't calculated.", "The static permittivity is for a cell that keeps its shape, so it leaves out any part from a piezoelectric strain.", "The values leave out spin–orbit coupling.", "The remaining notes are on the crystal's structure and ground state.", "The gap in r²SCAN+rVV10 is typically 20 to 30% too narrow, by our tests.", "With spin–orbit coupling a gap in r²SCAN+rVV10 is usually too narrow, so it needn't be nearer the real one than the gap without."], "caution": "Some of these results are doubtful; see the notes after them.", "structure": {"cell": {"a": 4.601, "c": 56.287}, "sites": [["Mg", "3a", 0, 0, 0], ["Cd", "3a", 0, 0, 0.1998], ["Cd", "3a", 0, 0, 0.3991], ["Cd", "3a", 0, 0, 0.6001], ["Cd", "3a", 0, 0, 0.7995], ["Te", "3a", 0, 0, 0.1496], ["Te", "3a", 0, 0, 0.3488], ["Te", "3a", 0, 0, 0.5499], ["Te", "3a", 0, 0, 0.7493], ["Te", "3a", 0, 0, 0.9504]], "relaxed_in": "r²SCAN+rVV10", "starting_structure": "a calculated one from the Alexandria database"}, "values": {"static_permittivity": 9.7, "electronic_permittivity": 6.89, "ionic_permittivity": 2.81, "refractive_index": 2.63, "principal_refractive_indices": [2.606, 2.635, 2.635], "birefringence": 0.029, "reflectance_below_the_gap": 0.201, "electronic_polarisability_Å3_per_formula_unit": 54.4, "static_permittivity_tensor": [[9.76, 0, 0], [0, 9.76, 0], [0, 0, 9.58]], "electronic_permittivity_tensor": [[6.94, 0, 0], [0, 6.94, 0], [0, 0, 6.79]], "born_charges_e": [{"site": "Mg", "mean": 2.02, "tensor": [[1.88, 0, 0], [0, 1.88, 0], [0, 0, 2.3]]}, {"site": "Cd1", "mean": 2.15, "tensor": [[2.21, 0, 0], [0, 2.21, 0], [0, 0, 2.04]]}, {"site": "Cd2", "mean": 2.2, "tensor": [[2.24, 0, 0], [0, 2.24, 0], [0, 0, 2.12]]}, {"site": "Cd3", "mean": 2.2, "tensor": [[2.2, 0, 0], [0, 2.2, 0], [0, 0, 2.19]]}, {"site": "Cd4", "mean": 2.16, "tensor": [[2.22, 0, 0], [0, 2.22, 0], [0, 0, 2.04]]}, {"site": "Te1", "mean": -2.15, "tensor": [[-2.21, 0, 0], [0, -2.21, 0], [0, 0, -2.03]]}, {"site": "Te2", "mean": -2.07, "tensor": [[-1.94, 0, 0], [0, -1.94, 0], [0, 0, -2.32]]}, {"site": "Te3", "mean": -2.14, "tensor": [[-2.19, 0, 0], [0, -2.19, 0], [0, 0, -2.04]]}, {"site": "Te4", "mean": -2.15, "tensor": [[-2.19, 0, 0], [0, -2.19, 0], [0, 0, -2.06]]}, {"site": "Te5", "mean": -2.22, "tensor": [[-2.21, 0, 0], [0, -2.21, 0], [0, 0, -2.25]]}], "infrared_active_frequencies_cm-1": [21, 22, 27, 32, 57, 63, 99, 109, 140, 141, 143, 143, 144, 149, 155, 162, 241, 267], "permittivity_that_each_adds": [0.0, 0.0, 0.0, 0.04, 0.0, 0.01, 0.0, 0.05, 0.67, 0.86, 0.01, 0.63, 0.01, 0.04, 0.05, 0.0, 0.29, 0.15], "other_optical_frequencies_cm-1": [], "highest_polar_longitudinal_frequency_cm-1": 277}, "ground_state": {"method": "r²SCAN+rVV10", "program": "dft", "energy_above_hull_meV_per_atom": 1, "magnetic_order": "none"}, "notes_on_the_results": {"notes": ["The least direct gap is only 1.40 eV in r²SCAN+rVV10, whose gaps are usually too narrow, so the electronic permittivity and the figures that grow with it may be too large. In our tests r²SCAN's ε∞ was 7% above measurement in GaAs, but 29% in Cu₂O, whose band edge has d states.", "Of the 2.81 that the ions add to the mean permittivity, 0.86 comes from the vibration at 141 cm⁻¹ (kinetic energy 52% Cd and 48% Te), 0.67 from that at 140 cm⁻¹ (51% Cd and 49% Te) and 0.63 from that at 143 cm⁻¹ (51% Te and 49% Cd). The polar vibrations' mean frequency, weighted by what each adds and taken over inverse squares, is 150 cm⁻¹. That leaves out those under 140 cm⁻¹, which together add only 0.09.", "The lowest optical vibration's kinetic energy is 50% Te and 50% Cd, and the highest one's 89% Mg and 10% Te."]}, "run_times": {"this_property": ["r²SCAN+rVV10 finite-difference Γ-point phonons with their ground state (10 atoms, 100 k-points): 2.9 min on 16 vCPUs (AMD EPYC).", "r²SCAN DFPT permittivity and Born charges with their ground state (10 atoms, 100 k-points, further k-points of its own for the field's response): 88 s on 16 vCPUs (AMD EPYC).", "Together these used 70 vCPU-minutes."]}}